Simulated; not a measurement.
{"series": "The residual resistivity of HfN (rock salt) with Ti on sites of Hf", "what_changes": "their number", "about": "These values are gathered from the members' own records, and the series may have further members that aren't given here. A pair of members is compared in the methods that have both. The methods disagree on it if two put it in opposite orders, each by more than any stated margin, and it's otherwise too close to tell if one is within that margin. Signs are counted likewise. A percentage is null where the mean size is within the margin. Agreement between methods doesn't show that they're right.", "quantities": [{"quantity": "the residual resistivity, in µΩ·cm", "methods_and_checks": ["The Kubo–Greenwood formula on plane-wave DFT in VASP, with our own extrapolation from an added scattering rate η to none, in three random supercells of about 200 sites, with their atoms at rest after relaxations by a learned potential and then PBEsol. The cells' scatter leaves a value unsure by several per cent or more, in all the methods alike, so close members' order is unsure. We didn't calculate whether a crystal would hold so much disorder. We compared about 680 of our results with about 3 defects for each 100 sites, in PBEsol, with the dilute limit by another method and program, which they needn't match exactly. In hosts with ample carriers, about 530 defects with no spin gave a median of 0.99 times that limit, with four fifths between 0.78 and 1.22 times, and all between 0.3 and 2.5. Another 70 weak scatterers, whose limit is under 5 µΩ·cm, gave 0.8 to 2.3 times, and 34 that were run with spin 0.2 to 1.9. In semimetals and other hosts with few carriers, 46 gave 0.1 to 3.3 times. That leaves out the cases that we call unresolved and ten whose guests lay in another place, and no larger amount was compared. The functionals share these errors, so their spread is no bound on them. This method narrowly passed its lab check on crystals. r²SCAN (or PBEsol, for three with moments) was off by a factor of 1.32 on average, where our limit for passing is 1.35, against the measured residual resistivities of 21 crystals with 2 to 26% of vacancies or solutes. It gave 0.6 to 1.3 times the measured value, but 3.5 times for one nitride whose perfect crystal is unstable. It put in the right order all ten pairs that differ only in amount, and whose measured values differ by over 20%. None had interstitials or exchanged atoms, and none was of NiAl, TiN, Ru, Mo, Rh or Ir."], "members": [{"member": "2.9 for each 100 of all its sites, which is 6% of its Hf sites", "note": "In r²SCAN, PBEsol and LDA a higher range of η moves the value by over 20%.", "r²SCAN": 3.1, "PBEsol": 2.9, "LDA": 2.9}, {"member": "12.0 for each 100 of all its sites, which is 24% of its Hf sites", "note": "In r²SCAN, PBEsol and LDA a higher range of η moves the value by over 20%. Spin–orbit coupling, which these values lack, could matter for so weak a scatterer, as the cells have 5d atoms. We haven't sized it here, but in our other runs it raised some such defects' resistivities in other hosts by half or more.", "r²SCAN": 9.7, "PBEsol": 8.9, "LDA": 8.9}], "agreement": {"margin": 2.0, "all methods": {"on_each_member's_sign": {"agree": 2, "disagree": 0}, "on_each_pair's_order": {"agree": 1, "disagree": 0}}, "PBEsol against r²SCAN": {"on_each_member's_sign": {"agree": 2, "disagree": 0}, "on_each_pair's_order": {"agree": 1, "disagree": 0}, "mean_difference": -0.5, "mean_absolute_difference_as_percent_of_the_mean_size": 7.8, "mean_absolute_difference_in_changes_between_members_as_percent_of_their_mean_size": 9.1}, "LDA against r²SCAN": {"on_each_member's_sign": {"agree": 2, "disagree": 0}, "on_each_pair's_order": {"agree": 1, "disagree": 0}, "mean_difference": -0.5, "mean_absolute_difference_as_percent_of_the_mean_size": 7.8, "mean_absolute_difference_in_changes_between_members_as_percent_of_their_mean_size": 9.1}}}]}